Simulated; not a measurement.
{"formula": "DyAl", "space_group": "Pbcm", "property": "relaxed structure and formation energy", "method": {"name": "r²SCAN", "program": "our DFT code", "known_error": "On compounds of trivalent lanthanides with 4f in the core in our tests, it missed measured volumes by 1.5% and five formation enthalpies by 0.1 eV per atom on average. Its competing phases and elements may have used one too. Put on one zero, their energies agreed within 0.13 meV per atom in nine of ten, but about one magnetic run in fifty ended in another state."}, "notes": ["A learned potential took the relaxation's first steps, and DFT finished it. No distortion of lower symmetry was looked for, except any that an order of spins or orbitals brings, so the crystal may be unstable against one.", "The hull is built from a list of measured and predicted phases of these elements, in the same method. Most of those were relaxed by a learned potential and then loosely by DFT, which in a few left the potential's cell as it was.", "The states at the Fermi level are averaged over about 0.1 eV.", "A label such as Dy1 counts that element's sites, in the structure's order.", "Dy is calculated as trivalent, with its 4f electrons held in the core, so their moment and levels are left out. Its PAW file is pslibrary's, regenerated with an added f projector that was set by agreement with VASP."], "caution": "Some of these results are doubtful; see the notes after them.", "structure": {"cell": {"a": 5.812, "b": 11.384, "c": 5.596}, "sites": [["Dy", "4d", 0.0967, 0.1669, 0.25], ["Dy", "4d", 0.336, 0.4851, 0.25], ["Al", "4c", 0.5666, 0.25, 0], ["Al", "4d", 0.1638, 0.9008, 0.25]], "relaxed_in": "r²SCAN", "before_relaxation": {"source": "a calculated one from the Materials Project", "space_group": "Pbcm", "cell": {"a": 5.81, "b": 11.385, "c": 5.598}, "sites": [["Dy", "4d", 0.0977, 0.1673, 0.25], ["Dy", "4d", 0.3374, 0.4852, 0.25], ["Al", "4c", 0.5682, 0.25, 0], ["Al", "4d", 0.1628, 0.9013, 0.25]]}}, "values": {"formation_energy_eV_per_atom": -0.479, "energy_above_hull_meV_per_atom": 0, "band_gap_eV": 0.0, "states_at_fermi_level_per_eV_per_atom": 0.54, "unenhanced_sommerfeld_coefficient_mJ_per_K2_per_mol_of_atoms": 1.28, "density_g_per_cm3": 6.8, "volume_Å3_per_atom": 23.14, "magnetic_order_without_4f_moments": "none", "dimensions_of_bonding": 3, "is_polar": false, "nearest_neighbours_Å": {"Al–Al": 2.71, "Dy–Al": 3.05}, "neighbours": {"Dy1": "8 Al at 3.05 to 3.51 Å and 5 Dy (1 at 3.26, 2 at 3.38 and 2 at 3.57 Å)", "Dy2": "8 Al at 3.06 to 3.37 Å and 5 Dy (1 at 3.26, 2 at 3.40 and 2 at 3.57 Å)", "Al1": "4 Al (2 at 2.71 and 2 at 2.80 Å) and 8 Dy at 3.21 to 3.51 Å [icosahedron]", "Al2": "2 Al at 2.71 Å (62° apart) and 8 Dy at 3.05 to 3.27 Å"}, "lowest_mixture_of_other_formulas": [{"formula": "Dy2Al", "space_group": "Pnma", "share_of_atoms": 0.5, "formation_energy_eV_per_atom": -0.337, "structure_is_from": "the Materials Project"}, {"formula": "DyAl2", "space_group": "Fd-3m", "share_of_atoms": 0.5, "formation_energy_eV_per_atom": -0.585, "structure_is_from": "the Materials Project"}], "energy_above_that_mixture_meV_per_atom": -18}, "measured": ["The measured magnetic order is antiferromagnetic, at 4.2 K, by magnetisation measurements (Barbara et al., Journal of Applied Physics, 1968). The calculation holds the 4f electrons of Dy in the core, and so leaves out their moments.", "The measured Néel temperature is 20 K, by magnetisation measurements (Barbara et al., Journal of Applied Physics, 1968). The calculation holds the 4f electrons of Dy in the core, and so leaves out their moments.", "A real order can be non-collinear, or repeat over a longer distance than any of the few arrangements that are calculated.", "Measured: density 6.783 g/cm³ (rhombic, X-ray density)."], "notes_on_the_results": {"notes": ["The formation energy is relative to hcp Dy (with weak ferromagnetic 5d moments in r²SCAN; another order or stacking of that metal may lie slightly lower) and fcc Al.", "Learned potentials relaxed some other structures of this formula and put them higher, and DFT didn't calculate them, so one may still be lower. The nearest are in space groups Cmcm and Pm-3m, and are estimated to lie about 15 and 45 meV per atom higher.", "The relaxed crystal is itself among the listed phases, one from the Materials Project, and the Materials Project or the COD lists a sample in its space group.", "Formation energies here have false steps from one lanthanide to the next. The energy above the hull mostly cancels these steps. These calculations overstate the lanthanides' contraction. In our r²SCAN tests against measured cells, insulators' volumes were typically 2% too large with Pr or Nd and 1 to 2% too small with Dy to Tm, against 0.5% too large with Y, La or Lu.", "No lower state came from starting with parallel or opposed spins.", "In r²SCAN the crystal came out without moments, but a metal with much Dy can have a lower state with weak 5d moments, as the element has. Its formation energy, and any height above the hull, would then be slightly too high."]}, "run_times": {"relaxation_and_ground_state": ["The learned potential PET-OMat, first guess at the structure, which DFT may not use (16 atoms): 9 s on 4 vCPUs (Intel Xeon).", "Our DFT code, r²SCAN single point, 2 runs (16 atoms): 15 s (100 k-points, light settings) and 24 s (24 k-points, spin-polarised) on 4 vCPUs (AMD EPYC).", "Our DFT code, r²SCAN single point, 9 runs (16 atoms): from 10 s to 18 s (both of those: 100 k-points, spin-polarised, light settings) on 16 vCPUs (AMD EPYC), summing to 1.9 min.", "Our DFT code, r²SCAN relaxation (16 atoms, 100 k-points, 6 steps): 14 s on 16 vCPUs (AMD EPYC).", "Our DFT code, r²SCAN single point with band energies (16 atoms, 144 k-points, bands at 133 k-points): 18 s on 16 vCPUs (AMD EPYC).", "Together these used 43 vCPU-minutes."]}}